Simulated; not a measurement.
{"series": "Core levels after a step on hydroxylated α-Al₂O₃(0001), with 15.3 bridging OH per nm²: a surface O displaces CO from M(CO)₆", "what_changes": "the central atom M", "about": "These values are gathered from the members' own records, and the series may have further members that aren't given here. A pair of members is compared in the methods that have both. The methods disagree on it if two put it in opposite orders, each by more than any stated margin, and it's otherwise too close to tell if one is within that margin. Signs are counted likewise. A percentage is null where the mean size is within the margin. Agreement between methods doesn't show that they're right.", "quantities": [{"quantity": "O 1s binding energy from the clean face's vacuum level, in eV", "methods_and_checks": ["Plane-wave PAW DFT in VASP 6.6.1, as the difference of total energies with and without a core hole, corrected on a surface for the hole's periodic images. Each functional takes the same structure, which r²SCAN+rVV10 in our DFT code relaxed, mostly from a learned potential's proposal. Each element's binding energies are tied to one measured line, so the functionals' agreement on their size shows little, and it's their changes between members that test them. The runs have a frozen core, and on our test molecules r²SCAN's 2p shifts of Al, Si, P and S were on average 6 to 7% larger than all-electron PySCF's, by up to 0.6 eV, and some metals' were off by as large a share or more. A small shift whose initial- and final-state parts nearly cancel can be off by a larger one. A member with unlike atoms of an element gives the sort that its note names. Unless the quantity names an element, that atom can be of another element from one member to the next, as the one that binds comes first. Outside metals each face has its own zero, its vacuum level, so a change of binding energy between faces includes that of their potentials, and spectra wouldn't show it as it stands. Members can differ in their site and coverage, and their own records have the known errors."], "members": [{"member": "Cr", "note": "1s of O in C5CrO5, bonded to C; the mean of 1 at 537.36 and 4 at 537.81 in r²SCAN; its sort is unchecked against measurements", "r²SCAN": 537.72, "HSE06": 537.76, "PBEsol": 537.68}, {"member": "W", "note": "1s of O in C5O5W, bonded to C; the mean of 1 at 536.89 and 4 at 537.61 in r²SCAN; its sort is unchecked against measurements", "r²SCAN": 537.46, "HSE06": 537.47, "PBEsol": 537.46}], "agreement": {"margin": 0.1, "all methods": {"on_each_member's_sign": {"agree": 2, "disagree": 0}, "on_each_pair's_order": {"agree": 1, "disagree": 0}}, "HSE06 against r²SCAN": {"on_each_member's_sign": {"agree": 2, "disagree": 0}, "on_each_pair's_order": {"agree": 1, "disagree": 0}, "mean_difference": 0.025, "mean_absolute_difference_as_percent_of_the_mean_size": 0.0, "mean_absolute_difference_in_changes_between_members_as_percent_of_their_mean_size": 11.5}, "PBEsol against r²SCAN": {"on_each_member's_sign": {"agree": 2, "disagree": 0}, "on_each_pair's_order": {"agree": 1, "disagree": 0}, "mean_difference": -0.02, "mean_absolute_difference_as_percent_of_the_mean_size": 0.0, "mean_absolute_difference_in_changes_between_members_as_percent_of_their_mean_size": 15.4}}}, {"quantity": "C 1s binding energy from the clean face's vacuum level, in eV", "methods_and_checks": ["Plane-wave PAW DFT in VASP 6.6.1, as the difference of total energies with and without a core hole, corrected on a surface for the hole's periodic images. Each functional takes the same structure, which r²SCAN+rVV10 in our DFT code relaxed, mostly from a learned potential's proposal. Each element's binding energies are tied to one measured line, so the functionals' agreement on their size shows little, and it's their changes between members that test them. The runs have a frozen core, and on our test molecules r²SCAN's 2p shifts of Al, Si, P and S were on average 6 to 7% larger than all-electron PySCF's, by up to 0.6 eV, and some metals' were off by as large a share or more. A small shift whose initial- and final-state parts nearly cancel can be off by a larger one. A member with unlike atoms of an element gives the sort that its note names. Unless the quantity names an element, that atom can be of another element from one member to the next, as the one that binds comes first. Outside metals each face has its own zero, its vacuum level, so a change of binding energy between faces includes that of their potentials, and spectra wouldn't show it as it stands. Members can differ in their site and coverage, and their own records have the known errors."], "members": [{"member": "Cr", "note": "1s of C in C5CrO5, bonded to O and Cr; its own record has a doubt; its sort is unchecked against measurements. Its energy was slow to settle, probably as electrons drifted into a level that the hole pulls down, so every functional's value may include some or all of that transfer.", "r²SCAN": 291.41, "HSE06": 291.84, "PBEsol": 291.4}, {"member": "W", "note": "1s of C in C5O5W, bonded to O and W; the mean of 1 at 290.71 and 4 at 291.21 in r²SCAN; its sort is unchecked against measurements", "r²SCAN": 291.11, "HSE06": 291.48, "PBEsol": 291.11}], "agreement": {"margin": 0.1, "all methods": {"on_each_member's_sign": {"agree": 2, "disagree": 0}, "on_each_pair's_order": {"agree": 1, "disagree": 0}}, "HSE06 against r²SCAN": {"on_each_member's_sign": {"agree": 2, "disagree": 0}, "on_each_pair's_order": {"agree": 1, "disagree": 0}, "mean_difference": 0.4, "mean_absolute_difference_as_percent_of_the_mean_size": 0.1, "mean_absolute_difference_in_changes_between_members_as_percent_of_their_mean_size": 20.0}, "PBEsol against r²SCAN": {"on_each_member's_sign": {"agree": 2, "disagree": 0}, "on_each_pair's_order": {"agree": 1, "disagree": 0}, "mean_difference": -0.005, "mean_absolute_difference_as_percent_of_the_mean_size": 0.0, "mean_absolute_difference_in_changes_between_members_as_percent_of_their_mean_size": 3.3}}}, {"quantity": "shift from the substrate's own line, of a surface atom that the species has changed, in eV", "methods_and_checks": ["Plane-wave PAW DFT in VASP 6.6.1, as the difference of total energies with and without a core hole, corrected on a surface for the hole's periodic images. Each functional takes the same structure, which r²SCAN+rVV10 in our DFT code relaxed, mostly from a learned potential's proposal. Each element's binding energies are tied to one measured line, so the functionals' agreement on their size shows little, and it's their changes between members that test them. The runs have a frozen core, and on our test molecules r²SCAN's 2p shifts of Al, Si, P and S were on average 6 to 7% larger than all-electron PySCF's, by up to 0.6 eV, and some metals' were off by as large a share or more. A small shift whose initial- and final-state parts nearly cancel can be off by a larger one. A member with unlike atoms of an element gives the sort that its note names. Unless the quantity names an element, that atom can be of another element from one member to the next, as the one that binds comes first. Outside metals each face has its own zero, its vacuum level, so a change of binding energy between faces includes that of their potentials, and spectra wouldn't show it as it stands. Members can differ in their site and coverage, and their own records have the known errors."], "members": [{"member": "Cr", "note": "1s of surface O bonded to H and 2 Al, and to Cr of the species; its sort is unchecked against measurements", "r²SCAN": 1.53, "HSE06": 1.51, "PBEsol": 1.44}, {"member": "W", "note": "1s of surface O bonded to H and 2 Al, and to W of the species; its sort is unchecked against measurements", "r²SCAN": 1.65, "HSE06": 1.66, "PBEsol": 1.57}], "agreement": {"margin": 0.1, "all methods": {"on_each_member's_sign": {"agree": 2, "disagree": 0}, "on_each_pair's_order": {"agree": 1, "disagree": 0}}, "HSE06 against r²SCAN": {"on_each_member's_sign": {"agree": 2, "disagree": 0}, "on_each_pair's_order": {"agree": 1, "disagree": 0}, "mean_difference": -0.005, "mean_absolute_difference_as_percent_of_the_mean_size": 0.9, "mean_absolute_difference_in_changes_between_members_as_percent_of_their_mean_size": 25.0}, "PBEsol against r²SCAN": {"on_each_member's_sign": {"agree": 2, "disagree": 0}, "on_each_pair's_order": {"agree": 1, "disagree": 0}, "mean_difference": -0.085, "mean_absolute_difference_as_percent_of_the_mean_size": 5.3, "mean_absolute_difference_in_changes_between_members_as_percent_of_their_mean_size": 8.3}}}]}